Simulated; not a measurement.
{"formula": "CaV4O10", "space_group": "Pmm2", "property": "a calculation that gave no result", "of": {"calculation": "the phonons' Boltzmann equation", "settings": {"functional": "r2SCAN+U", "temperature": 300, "grain": 100}}, "method": {"name": "the phonons' Boltzmann equation, for the crystal as relaxed in r²SCAN+U (U = 1 eV on V)", "program": "dft"}, "notes": ["Those differ slightly, which adds to the error of any difference between the runs, and can by itself fail a check.", "The remaining notes are on the crystal's structure and ground state.", "r²SCAN+U can choose the wrong magnetic order, or give one to a crystal that really has none.", "A U can give moments to a compound with one d electron that really has none, as it does the metal SrVO₃, and VO₂, whose ions really pair."], "caution": "The crystal's structure or ground state is in some doubt; see the notes after the results.", "structure": {"cell": {"a": 3.578, "b": 11.289, "c": 4.816}, "sites": [["Ca", "1a", 0, 0, 0], ["V", "2g", 0, 0.3492, 0.2222], ["V", "2h", 0.5, 0.1552, 0.462], ["O", "1b", 0, 0.5, 0.3279], ["O", "1c", 0.5, 0, 0.3097], ["O", "2g", 0, 0.1768, 0.3204], ["O", "2g", 0, 0.3504, 0.8956], ["O", "2h", 0.5, 0.1274, 0.7976], ["O", "2h", 0.5, 0.3217, 0.3344]], "relaxed_in": "r²SCAN+U (U = 1 eV on V)", "starting_structure": "a calculated one from the Alexandria database"}, "ground_state": {"method": "r²SCAN+U", "program": "dft", "energy_above_hull_meV_per_atom": 39, "magnetic_order": "antiferromagnetic"}, "notes_on_the_results": {"notes": ["The conductivity isn't settled, since in 6 of the 24 pairs of displaced supercells the electrons settled with other magnetic moments than the crystal's at rest.", "The remaining notes are on the crystal's structure and ground state.", "Learned potentials relaxed some other structures of this formula and put them higher, and DFT didn't calculate them, so one may still be lower."]}, "run_times": {"this_calculation": ["Drawing of randomly displaced supercells: 2 s on 4 vCPUs (Intel Xeon).", "r²SCAN+U single point, 29 runs (spin-polarised): from 2.4 min (90 atoms, 16 k-points) to 18 min (150 atoms, 12 k-points) on 16 vCPUs (AMD EPYC), summing to 4.2 h.", "r²SCAN+U single point, 3 runs (spin-polarised): from 10 min (120 atoms, 24 k-points) to 24 min (150 atoms, 36 k-points) on 32 vCPUs (AMD EPYC), summing to 55 min.", "r²SCAN+U single point, 10 runs (spin-polarised): from 8.4 min (90 atoms, 16 k-points) to 2.4 h (150 atoms, 8 k-points) on 16 vCPUs (AMD EPYC), summing to 7.7 h.", "r²SCAN+U single point, 10 runs (spin-polarised): from 16 min (150 atoms, 12 k-points) to 64 min (120 atoms, 16 k-points) on 32 vCPUs (AMD EPYC), summing to 6.2 h.", "r²SCAN+U single point, with its SCF unconverged, 2 runs (16 k-points, spin-polarised): 21 min (120 atoms) and 82 min (150 atoms) on 32 vCPUs (AMD EPYC).", "r²SCAN+U single point, out of memory (150 atoms, 16 k-points, spin-polarised): 25 s on 32 vCPUs (AMD EPYC).", "Together these used 474 vCPU-hours."]}}